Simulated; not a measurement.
{"material": "amorphous Si₁O₁.₄₅N₀.₃₆ on InGaSb₂", "family": "amorphous insulators on silicon, germanium and other cubic channels", "design": {"channel": "InGaSb2", "host": "Si", "guest": "Si", "share": 0.1, "nitrogen": 0.2}, "what": "one periodic stack of amorphous Si₁O₁.₄₅N₀.₃₆ and InGaSb₂(001), with two interfaces", "formula": "Ga24In24N28O108Sb40Si69", "method": "A stack is periodic, with two abrupt interfaces on InGaSb₂(001), and has no native oxide, interlayer, hydrogen or fixed charge. Both of the channel's faces end in Ga and In. The insulator has just enough extra anions to take the electrons of the faces' cut bonds. The channel is an unstrained, ordered cell of eight atoms, and not a random alloy. The insulator was melted and quenched between the faces by the learned potential PET-MAD, with every mass set to 25 u, under restraints that keep the channel whole, its back bonds free of anions, the anions apart and the film unpolarised. Then r²SCAN relaxed it for up to about eight steps at one k-point, with the channel's inner planes held, and lined up the two sides by the potentials at their atoms. The insulator's edges are medians over 6 cells of the glass alone, which PET-MAD quenched and r²SCAN relaxed. They are from PBE0 with 1/ε∞ of exact exchange, in one snapshot of PET-MAD's zero-point and 300 K vibrations. The channel's edges are HSE06's at r²SCAN's lattice, with the valence edge raised as spin–orbit coupling raises r²SCAN's. The code is our DFT code, but for the channel's lattice and spin–orbit shift and the glass's ε∞, which are VASP's.", "check_against_measurements": {"summary": "This method failed its check, against internal photoemission from one group on 12 channels and photoemission from seven groups on silicon. Between channels, a change in the insulator's conduction edge over the channel's valence edge was 0.68 eV off (root mean square), where 0.5 was allowed and predicting no change gives 0.70. A change of insulator was 0.69 eV off for electrons, against 0.64, and 0.87 for holes, against 0.92. Without silica, both were about twice as far off as predicting no change. Against internal photoemission, the conduction edges of insulators other than silica lay 0.5 eV too low on silicon, on average, and 0.5 eV too high on germanium. Barriers for holes were 0.7 eV too high on average, and Al₂O₃'s and HfO₂'s on silicon 0.9 to 2.3 eV too high. Nine of the alloy channels weren't compared, SiGe among them. The channel's gap, which the barrier for electrons subtracts, is unchecked, as are the density, the permittivity and the bonds.", "properties": {}}, "caveats": ["The potential feels no long-range field, and it sets where the ions near the interface end up, and so the interface's dipole. Melting eight pairs again in r²SCAN moved their mean barriers by up to 0.7 eV, and the standard errors leave that out.", "A stack has a gap if r²SCAN gives it over 0.3 eV at its one k-point. The others are averaged in, and the mean is unsound if they are the majority.", "By our own rule, a cell is partly crystallised if its cations' strongest Bragg peak is over half a perfect crystal's. Glassy ones have 0.15 to 0.4 of it, and some lie between.", "The hybrid's gaps of these glasses can miss those of real films by about 2 eV either way. Silica's is 9.9 eV against a measured 8.9 (Afanas'ev and Stesmans, 2000)."], "caution": "Some of these results are doubtful; see the notes after them.", "this_stack": {"electron_barrier_ev": 3.536, "hole_barrier_ev": 3.743, "r2scan_gap_at_one_k_point_ev": 0.862}, "mean_of_all_stacks": {"electron_barrier_ev": 3.943, "hole_barrier_ev": 3.332, "percent_with_a_gap": 50.0}, "partly_crystallised": false, "strongest_bragg_peak_of_the_cations": 0.123, "mean_atom_of_the_channel_faces": {"bonds_to_insulator_anions": 1.938, "bonds_to_insulator_cations": 0.25, "bonds_along_the_face": 0.0, "share_with_under_four_bonds": 0.188}, "largest_force_left_ev_angstrom": 0.115, "quench_ps": 13.8, "structure_from_learned_potential": {"lattice_angstrom": [[12.697, 0.0, 0.0], [0.0, 12.697, 0.0], [0.0, 0.0, 34.3]], "sites_fractional": [["Ga", 0.0068, 0.9964, 0.4553], ["In", 0.2808, 0.2838, 0.4714], ["Ga", 0.9837, 0.5304, 0.448], ["In", 0.2199, 0.6653, 0.467], ["Ga", 0.5042, 0.019, 0.4619], ["In", 0.7538, 0.2745, 0.4626], ["Ga", 0.4927, 0.5144, 0.4718], ["In", 0.783, 0.8081, 0.464], ["Sb", 0.1148, 0.3787, 0.4196], ["Sb", 0.3775, 0.1383, 0.4176], ["Sb", 0.1296, 0.8582, 0.4205], ["Sb", 0.3876, 0.6252, 0.4145], ["Sb", 0.6064, 0.3898, 0.419], ["Sb", 0.8853, 0.1354, 0.4169], ["Sb", 0.6128, 0.885, 0.4175], ["Sb", 0.8688, 0.6598, 0.4093], ["Ga", 0.0045, 0.2566, 0.3708], ["In", 0.2492, 0.9993, 0.3725], ["Ga", 0.0093, 0.7602, 0.368], ["In", 0.2494, 0.4986, 0.3712], ["Ga", 0.502, 0.2552, 0.3714], ["In", 0.7509, 0.0052, 0.371], ["Ga", 0.4992, 0.7547, 0.3707], ["In", 0.7458, 0.5019, 0.371], ["Sb", 0.1164, 0.125, 0.3239], ["Sb", 0.3836, 0.375, 0.3239], ["Sb", 0.1164, 0.625, 0.3239], ["Sb", 0.3836, 0.875, 0.3239], ["Sb", 0.6164, 0.125, 0.3239], ["Sb", 0.8836, 0.375, 0.3239], ["Sb", 0.6164, 0.625, 0.3239], ["Sb", 0.8836, 0.875, 0.3239], ["Ga", 0.0, 0.0, 0.2776], ["In", 0.25, 0.25, 0.2776], ["Ga", 0.0, 0.5, 0.2776], ["In", 0.25, 0.75, 0.2776], ["Ga", 0.5, 0.0, 0.2776], ["In", 0.75, 0.25, 0.2776], ["Ga", 0.5, 0.5, 0.2776], ["In", 0.75, 0.75, 0.2776], ["Sb", 0.1164, 0.375, 0.2314], ["Sb", 0.3836, 0.125, 0.2314], ["Sb", 0.1164, 0.875, 0.2314], ["Sb", 0.3836, 0.625, 0.2314], ["Sb", 0.6164, 0.375, 0.2314], ["Sb", 0.8836, 0.125, 0.2314], ["Sb", 0.6164, 0.875, 0.2314], ["Sb", 0.8836, 0.625, 0.2314], ["Ga", 0.0, 0.25, 0.1851], ["In", 0.25, 0.0, 0.1851], ["Ga", 0.0, 0.75, 0.1851], ["In", 0.25, 0.5, 0.1851], ["Ga", 0.5, 0.25, 0.1851], ["In", 0.75, 0.0, 0.1851], ["Ga", 0.5, 0.75, 0.1851], ["In", 0.75, 0.5, 0.1851], ["Sb", 0.1164, 0.125, 0.1388], ["Sb", 0.3836, 0.375, 0.1388], ["Sb", 0.1164, 0.625, 0.1388], ["Sb", 0.3836, 0.875, 0.1388], ["Sb", 0.6164, 0.125, 0.1388], ["Sb", 0.8836, 0.375, 0.1388], ["Sb", 0.6164, 0.625, 0.1388], ["Sb", 0.8836, 0.875, 0.1388], ["Ga", 0.0045, 0.9965, 0.096], ["In", 0.2444, 0.2504, 0.089], ["Ga", 0.0005, 0.4954, 0.0912], ["In", 0.2539, 0.7464, 0.095], ["Ga", 0.4859, 0.0157, 0.0928], ["In", 0.7503, 0.25, 0.0906], ["Ga", 0.5067, 0.4953, 0.0956], ["In", 0.7517, 0.7473, 0.0907], ["Sb", 0.0903, 0.3537, 0.0413], ["Sb", 0.3859, 0.1377, 0.0406], ["Sb", 0.1274, 0.8799, 0.0518], ["Sb", 0.372, 0.6006, 0.0539], ["Sb", 0.631, 0.3973, 0.0455], ["Sb", 0.8894, 0.1093, 0.0485], ["Sb", 0.5964, 0.8745, 0.0506], ["Sb", 0.9026, 0.6347, 0.0435], ["Ga", 0.0069, 0.1762, 0.9877], ["In", 0.2748, 0.9677, 0.9998], ["Ga", 0.0524, 0.7451, 0.001], ["In", 0.202, 0.517, 0.0089], ["Ga", 0.496, 0.3226, 0.995], ["In", 0.7526, 0.972, 0.0082], ["Ga", 0.4667, 0.7434, 0.0127], ["In", 0.7968, 0.4914, 0.9975], ["Si", 0.9711, 0.807, 0.7749], ["N", 0.173, 0.3538, 0.8017], ["O", 0.8322, 0.1068, 0.8839], ["O", 0.6859, 0.2548, 0.8689], ["N", 0.3644, 0.2727, 0.7692], ["Si", 0.1816, 0.0996, 0.925], ["O", 0.7473, 0.551, 0.7636], ["N", 0.7876, 0.4318, 0.6224], ["O", 0.0328, 0.5426, 0.7157], ["Si", 0.4633, 0.8847, 0.5395], ["O", 0.0294, 0.2446, 0.8389], ["O", 0.874, 0.8047, 0.807], ["Si", 0.6183, 0.3628, 0.7355], ["Si", 0.9991, 0.6749, 0.603], ["Si", 0.8885, 0.9932, 0.5321], ["O", 0.2227, 0.2875, 0.7087], ["O", 0.5534, 0.9481, 0.7367], ["Si", 0.4998, 0.5355, 0.646], ["O", 0.4915, 0.7763, 0.5183], ["O", 0.292, 0.1513, 0.91], ["N", 0.712, 0.8515, 0.604], ["N", 0.9382, 0.4936, 0.7838], ["O", 0.208, 0.9707, 0.932], ["Si", 0.9536, 0.2256, 0.5491], ["Si", 0.8061, 0.2298, 0.8599], ["O", 0.6253, 0.544, 0.6511], ["Si", 0.4568, 0.4756, 0.846], ["Si", 0.5225, 0.3172, 0.663], ["O", 0.7688, 0.9669, 0.5432], ["O", 0.168, 0.3649, 0.8824], ["N", 0.3771, 0.6306, 0.9427], ["Si", 0.6698, 0.9778, 0.7535], ["Si", 0.6245, 0.9541, 0.6093], ["Si", 0.7217, 0.3955, 0.5803], ["Si", 0.0959, 0.9547, 0.8239], ["O", 0.3397, 0.9471, 0.7204], ["O", 0.4331, 0.4253, 0.9663], ["O", 0.6349, 0.6494, 0.714], ["Si", 0.0373, 0.5663, 0.7622], ["O", 0.4783, 0.6804, 0.7589], ["O", 0.5433, 0.1879, 0.8177], ["Si", 0.8887, 0.9915, 0.8669], ["O", 0.4496, 0.1976, 0.5161], ["Si", 0.8076, 0.1045, 0.9353], ["Si", 0.9572, 0.5346, 0.6782], ["O", 0.3889, 0.8769, 0.5784], ["O", 0.4292, 0.3098, 0.6944], ["Si", 0.2908, 0.0315, 0.6884], ["O", 0.8013, 0.4302, 0.8265], ["Si", 0.3698, 0.1717, 0.8724], ["O", 0.7856, 0.9238, 0.8559], ["Si", 0.415, 0.9511, 0.8396], ["O", 0.4623, 0.5822, 0.6044], ["O", 0.8724, 0.4653, 0.4749], ["N", 0.3582, 0.9009, 0.8824], ["O", 0.9773, 0.8431, 0.9728], ["N", 0.0863, 0.1971, 0.5546], ["O", 0.8517, 0.2454, 0.6647], ["Si", 0.5522, 0.1387, 0.9322], ["Si", 0.1287, 0.4358, 0.9184], ["N", 0.7389, 0.3391, 0.7593], ["O", 0.9674, 0.4185, 0.6592], ["Si", 0.0678, 0.2146, 0.6043], ["Si", 0.0678, 0.1276, 0.845], ["N", 0.8157, 0.9772, 0.9525], ["Si", 0.2733, 0.7145, 0.9575], ["O", 0.3855, 0.0793, 0.581], ["O", 0.1605, 0.9956, 0.5651], ["O", 0.9458, 0.0533, 0.6866], ["N", 0.7073, 0.7749, 0.5181], ["O", 0.3502, 0.4431, 0.4666], ["O", 0.7971, 0.4411, 0.546], ["Si", 0.9174, 0.1772, 0.6968], ["O", 0.5544, 0.2213, 0.634], ["O", 0.2708, 0.3529, 0.5264], ["O", 0.8192, 0.2035, 0.8142], ["O", 0.0058, 0.6891, 0.7673], ["O", 0.6883, 0.9, 0.7905], ["O", 0.503, 0.0183, 0.9345], ["N", 0.9809, 0.0256, 0.8346], ["Si", 0.2546, 0.5751, 0.8105], ["Si", 0.7552, 0.6234, 0.725], ["O", 0.9001, 0.9372, 0.489], ["Si", 0.3684, 0.494, 0.9349], ["Si", 0.4329, 0.9643, 0.7529], ["N", 0.0723, 0.6521, 0.5672], ["O", 0.6121, 0.1044, 0.482], ["O", 0.9543, 0.9392, 0.9021], ["O", 0.3147, 0.9826, 0.6451], ["O", 0.5287, 0.3718, 0.8442], ["Si", 0.5644, 0.2564, 0.8563], ["Si", 0.1426, 0.6604, 0.8883], ["Si", 0.9153, 0.6934, 0.8855], ["O", 0.029, 0.2369, 0.7013], ["N", 0.8146, 0.411, 0.9501], ["Si", 0.3, 0.3415, 0.8065], ["O", 0.8781, 0.3056, 0.8857], ["O", 0.8001, 0.7383, 0.7358], ["O", 0.8339, 0.8203, 0.6676], ["O", 0.5883, 0.1404, 0.5606], ["O", 0.0976, 0.561, 0.914], ["O", 0.9662, 0.9421, 0.5644], ["Si", 0.395, 0.9759, 0.6091], ["N", 0.8505, 0.7584, 0.9174], ["O", 0.1477, 0.2581, 0.6378], ["Si", 0.8052, 0.7746, 0.6252], ["O", 0.8891, 0.1195, 0.5375], ["O", 0.0739, 0.8692, 0.7911], ["Si", 0.1015, 0.3535, 0.8406], ["O", 0.6823, 0.1337, 0.9347], ["Si", 0.059, 0.9784, 0.5937], ["Si", 0.6374, 0.1784, 0.6014], ["O", 0.1551, 0.56, 0.7807], ["N", 0.43, 0.9849, 0.5104], ["Si", 0.5813, 0.6737, 0.8521], ["Si", 0.4792, 0.9208, 0.9047], ["N", 0.0364, 0.0919, 0.619], ["N", 0.3491, 0.4738, 0.8149], ["O", 0.339, 0.272, 0.846], ["Si", 0.5261, 0.5944, 0.7275], ["O", 0.6927, 0.101, 0.7656], ["Si", 0.5972, 0.6972, 0.5143], ["O", 0.77, 0.6531, 0.6224], ["O", 0.0145, 0.445, 0.8529], ["Si", 0.3172, 0.4667, 0.514], ["Si", 0.4766, 0.2008, 0.7781], ["O", 0.097, 0.1189, 0.8912], ["Si", 0.8314, 0.8464, 0.7132], ["O", 0.6832, 0.065, 0.6177], ["O", 0.2422, 0.454, 0.9444], ["O", 0.9973, 0.6207, 0.6453], ["O", 0.4103, 0.4798, 0.8908], ["Si", 0.5206, 0.5346, 0.5647], ["Si", 0.9121, 0.4947, 0.8337], ["N", 0.4945, 0.1962, 0.8921], ["Si", 0.233, 0.8801, 0.8965], ["O", 0.5553, 0.4746, 0.7441], ["N", 0.1737, 0.667, 0.9863], ["O", 0.6899, 0.7356, 0.8392], ["Si", 0.5051, 0.6907, 0.9359], ["Si", 0.3408, 0.254, 0.7201], ["O", 0.5063, 0.8177, 0.9291], ["O", 0.864, 0.1768, 0.7391], ["Si", 0.4203, 0.7469, 0.7943], ["Si", 0.772, 0.2043, 0.7694], ["O", 0.5742, 0.6515, 0.899], ["Si", 0.8863, 0.3426, 0.6346], ["O", 0.2091, 0.6056, 0.854], ["Si", 0.9024, 0.3292, 0.9326], ["O", 0.6273, 0.3484, 0.6884], ["Si", 0.8997, 0.4287, 0.5184], ["O", 0.4417, 0.0827, 0.7682], ["Si", 0.5809, 0.1869, 0.5162], ["O", 0.1588, 0.0683, 0.8182], ["O", 0.0518, 0.6238, 0.4844], ["O", 0.0793, 0.0585, 0.4955], ["O", 0.5331, 0.9473, 0.8619], ["Si", 0.384, 0.0962, 0.5332], ["N", 0.408, 0.887, 0.7938], ["O", 0.5925, 0.628, 0.4757], ["N", 0.2101, 0.7567, 0.915], ["O", 0.9419, 0.871, 0.7351], ["N", 0.1619, 0.0764, 0.6865], ["O", 0.9164, 0.7704, 0.6016], ["N", 0.9512, 0.2844, 0.5957], ["O", 0.1376, 0.1355, 0.9674], ["O", 0.7222, 0.2677, 0.5894], ["O", 0.4839, 0.7429, 0.8356], ["O", 0.4753, 0.4129, 0.6384], ["O", 0.035, 0.7172, 0.8727], ["O", 0.5582, 0.6776, 0.9783], ["Si", 0.7038, 0.8634, 0.553], ["N", 0.8234, 0.5588, 0.6885], ["Si", 0.0919, 0.5764, 0.5285], ["O", 0.2649, 0.1243, 0.5192], ["O", 0.6011, 0.6296, 0.554], ["O", 0.5505, 0.5596, 0.8347], ["Si", 0.8069, 0.446, 0.7786], ["O", 0.341, 0.8093, 0.982], ["O", 0.914, 0.3009, 0.5141], ["O", 0.6032, 0.4383, 0.5764], ["O", 0.0299, 0.3713, 0.9382], ["Si", 0.1465, 0.0919, 0.5325], ["O", 0.5114, 0.9604, 0.6303], ["O", 0.0108, 0.4739, 0.534], ["O", 0.354, 0.136, 0.7009], ["O", 0.6549, 0.2875, 0.5112], ["N", 0.2225, 0.5624, 0.517], ["Si", 0.1439, 0.2163, 0.6834], ["Si", 0.7496, 0.5435, 0.6458], ["O", 0.3725, 0.0722, 0.842], ["O", 0.5833, 0.9213, 0.5614], ["O", 0.309, 0.6875, 0.7981], ["Si", 0.8973, 0.8716, 0.9376], ["Si", 0.0534, 0.0264, 0.6618], ["O", 0.4546, 0.5811, 0.6878], ["O", 0.0683, 0.9136, 0.6365], ["O", 0.7514, 0.943, 0.7197], ["N", 0.8962, 0.1983, 0.9515], ["O", 0.8758, 0.5965, 0.8597], ["N", 0.4433, 0.5056, 0.5267], ["O", 0.5599, 0.2563, 0.7492], ["Si", 0.7559, 0.8372, 0.8225], ["O", 0.1561, 0.8974, 0.8597], ["O", 0.5216, 0.2006, 0.971]]}, "structure_after_r2scan": {"lattice_angstrom": [[12.697, 0.0, 0.0], [0.0, 12.697, 0.0], [0.0, 0.0, 34.3]], "sites_fractional": [["Ga", 0.016, 0.9942, 0.4539], ["In", 0.2818, 0.2829, 0.4692], ["Ga", 0.9914, 0.5334, 0.4484], ["In", 0.2273, 0.6663, 0.4663], ["Ga", 0.5124, 0.0208, 0.4604], ["In", 0.7424, 0.2435, 0.4596], ["Ga", 0.502, 0.5081, 0.4703], ["In", 0.7923, 0.8039, 0.4627], ["Sb", 0.1175, 0.3794, 0.4198], ["Sb", 0.3822, 0.139, 0.4174], ["Sb", 0.1357, 0.8552, 0.4197], ["Sb", 0.3947, 0.6256, 0.4148], ["Sb", 0.613, 0.3825, 0.4188], ["Sb", 0.8938, 0.1319, 0.4158], ["Sb", 0.6196, 0.8832, 0.4179], ["Sb", 0.877, 0.659, 0.4082], ["Ga", 0.0073, 0.2596, 0.3701], ["In", 0.252, 0.0006, 0.3726], ["Ga", 0.0134, 0.7636, 0.3668], ["In", 0.2525, 0.5009, 0.3717], ["Ga", 0.5036, 0.2564, 0.3704], ["In", 0.7536, 0.0061, 0.3708], ["Ga", 0.5014, 0.7564, 0.3703], ["In", 0.7477, 0.5022, 0.3717], ["Sb", 0.1164, 0.125, 0.3239], ["Sb", 0.3836, 0.375, 0.3239], ["Sb", 0.1164, 0.625, 0.3239], ["Sb", 0.3836, 0.875, 0.3239], ["Sb", 0.6164, 0.125, 0.3239], ["Sb", 0.8836, 0.375, 0.3239], ["Sb", 0.6164, 0.625, 0.3239], ["Sb", 0.8836, 0.875, 0.3239], ["Ga", 0.0, 0.0, 0.2776], ["In", 0.25, 0.25, 0.2776], ["Ga", 0.0, 0.5, 0.2776], ["In", 0.25, 0.75, 0.2776], ["Ga", 0.5, 0.0, 0.2776], ["In", 0.75, 0.25, 0.2776], ["Ga", 0.5, 0.5, 0.2776], ["In", 0.75, 0.75, 0.2776], ["Sb", 0.1164, 0.375, 0.2314], ["Sb", 0.3836, 0.125, 0.2314], ["Sb", 0.1164, 0.875, 0.2314], ["Sb", 0.3836, 0.625, 0.2314], ["Sb", 0.6164, 0.375, 0.2314], ["Sb", 0.8836, 0.125, 0.2314], ["Sb", 0.6164, 0.875, 0.2314], ["Sb", 0.8836, 0.625, 0.2314], ["Ga", 0.0, 0.25, 0.1851], ["In", 0.25, 0.0, 0.1851], ["Ga", 0.0, 0.75, 0.1851], ["In", 0.25, 0.5, 0.1851], ["Ga", 0.5, 0.25, 0.1851], ["In", 0.75, 0.0, 0.1851], ["Ga", 0.5, 0.75, 0.1851], ["In", 0.75, 0.5, 0.1851], ["Sb", 0.1164, 0.125, 0.1388], ["Sb", 0.3836, 0.375, 0.1388], ["Sb", 0.1164, 0.625, 0.1388], ["Sb", 0.3836, 0.875, 0.1388], ["Sb", 0.6164, 0.125, 0.1388], ["Sb", 0.8836, 0.375, 0.1388], ["Sb", 0.6164, 0.625, 0.1388], ["Sb", 0.8836, 0.875, 0.1388], ["Ga", 0.0073, 0.9937, 0.0954], ["In", 0.2438, 0.2488, 0.0892], ["Ga", 0.9997, 0.4943, 0.0909], ["In", 0.2562, 0.7435, 0.0952], ["Ga", 0.4909, 0.0117, 0.092], ["In", 0.7507, 0.2497, 0.0902], ["Ga", 0.5118, 0.4905, 0.095], ["In", 0.7534, 0.7446, 0.0904], ["Sb", 0.0871, 0.347, 0.0415], ["Sb", 0.381, 0.1316, 0.0399], ["Sb", 0.1234, 0.8694, 0.0506], ["Sb", 0.373, 0.5945, 0.0541], ["Sb", 0.6279, 0.387, 0.0428], ["Sb", 0.8902, 0.1046, 0.0474], ["Sb", 0.596, 0.8682, 0.0484], ["Sb", 0.897, 0.6245, 0.0416], ["Ga", 0.006, 0.1617, 0.9854], ["In", 0.2727, 0.955, 0.9995], ["Ga", 0.0495, 0.7292, 0.0001], ["In", 0.2062, 0.5055, 0.0099], ["Ga", 0.4845, 0.2987, 0.9968], ["In", 0.7563, 0.9631, 0.0075], ["Ga", 0.4676, 0.7337, 0.0114], ["In", 0.7952, 0.4738, 0.9948], ["Si", 0.9698, 0.788, 0.7752], ["N", 0.1757, 0.3386, 0.8003], ["O", 0.833, 0.0901, 0.8822], ["O", 0.6883, 0.2391, 0.867], ["N", 0.3708, 0.2628, 0.7673], ["Si", 0.1815, 0.0828, 0.923], ["O", 0.7498, 0.5327, 0.7623], ["N", 0.7931, 0.4225, 0.6211], ["O", 0.0367, 0.5249, 0.7153], ["Si", 0.4773, 0.8834, 0.5376], ["O", 0.0333, 0.2262, 0.836], ["O", 0.8747, 0.7842, 0.8078], ["Si", 0.6204, 0.3456, 0.7347], ["Si", 0.0098, 0.6638, 0.6031], ["Si", 0.8979, 0.9881, 0.5302], ["O", 0.229, 0.2784, 0.7073], ["O", 0.5537, 0.9328, 0.7359], ["Si", 0.5075, 0.5234, 0.644], ["O", 0.5041, 0.7784, 0.5137], ["O", 0.2922, 0.1332, 0.9077], ["N", 0.7265, 0.8442, 0.6028], ["N", 0.9391, 0.4746, 0.7834], ["O", 0.2068, 0.9544, 0.9306], ["Si", 0.9629, 0.2216, 0.5465], ["Si", 0.8081, 0.2123, 0.8584], ["O", 0.6322, 0.5422, 0.6476], ["Si", 0.4572, 0.4599, 0.8464], ["Si", 0.53, 0.306, 0.6614], ["O", 0.7784, 0.9606, 0.5409], ["O", 0.1702, 0.3472, 0.8812], ["N", 0.3764, 0.6141, 0.9429], ["Si", 0.6714, 0.9601, 0.7519], ["Si", 0.638, 0.9463, 0.6083], ["Si", 0.7301, 0.3891, 0.578], ["Si", 0.0949, 0.9347, 0.8232], ["O", 0.342, 0.9373, 0.719], ["O", 0.4326, 0.4074, 0.9667], ["O", 0.636, 0.6297, 0.7137], ["Si", 0.0375, 0.5483, 0.762], ["O", 0.477, 0.6622, 0.7576], ["O", 0.5497, 0.1766, 0.8148], ["Si", 0.8878, 0.9742, 0.8655], ["O", 0.4583, 0.1982, 0.5166], ["Si", 0.8074, 0.0879, 0.9337], ["Si", 0.9617, 0.5218, 0.6777], ["O", 0.4017, 0.874, 0.5761], ["O", 0.4309, 0.3053, 0.6906], ["Si", 0.2989, 0.0238, 0.6869], ["O", 0.8014, 0.4122, 0.826], ["Si", 0.3711, 0.1535, 0.8706], ["O", 0.7832, 0.9091, 0.8541], ["Si", 0.4147, 0.9326, 0.8386], ["O", 0.4658, 0.5718, 0.6032], ["O", 0.8806, 0.47, 0.4743], ["N", 0.3567, 0.8844, 0.8812], ["O", 0.9778, 0.8284, 0.9712], ["N", 0.0948, 0.1917, 0.5532], ["O", 0.8593, 0.2322, 0.6623], ["Si", 0.5522, 0.122, 0.9307], ["Si", 0.1308, 0.4167, 0.9177], ["N", 0.7398, 0.3213, 0.7587], ["O", 0.9716, 0.4067, 0.658], ["Si", 0.0736, 0.2077, 0.6028], ["Si", 0.0682, 0.1086, 0.8428], ["N", 0.8165, 0.9615, 0.9508], ["Si", 0.2726, 0.6994, 0.9575], ["O", 0.3953, 0.0757, 0.5805], ["O", 0.1686, 0.9901, 0.5625], ["O", 0.954, 0.0411, 0.6843], ["N", 0.7195, 0.767, 0.5167], ["O", 0.3594, 0.437, 0.4648], ["O", 0.8108, 0.4328, 0.5453], ["Si", 0.923, 0.1642, 0.6953], ["O", 0.5634, 0.2075, 0.6336], ["O", 0.2772, 0.3496, 0.5243], ["O", 0.8226, 0.1857, 0.8126], ["O", 0.0017, 0.6707, 0.765], ["O", 0.6928, 0.879, 0.7876], ["O", 0.5016, 0.0022, 0.9331], ["N", 0.9801, 0.007, 0.8329], ["Si", 0.2549, 0.5589, 0.8105], ["Si", 0.757, 0.607, 0.7243], ["O", 0.9099, 0.9335, 0.4869], ["Si", 0.3688, 0.4769, 0.9354], ["Si", 0.4338, 0.9501, 0.7524], ["N", 0.0846, 0.6409, 0.5677], ["O", 0.6205, 0.1122, 0.4797], ["O", 0.9535, 0.9207, 0.9002], ["O", 0.327, 0.9752, 0.6438], ["O", 0.5282, 0.3557, 0.8436], ["Si", 0.5666, 0.2406, 0.8549], ["Si", 0.1426, 0.6426, 0.8884], ["Si", 0.9149, 0.6741, 0.8854], ["O", 0.0341, 0.2244, 0.7009], ["N", 0.8203, 0.4034, 0.9453], ["Si", 0.3025, 0.3265, 0.8054], ["O", 0.8819, 0.2875, 0.8835], ["O", 0.7979, 0.7235, 0.7348], ["O", 0.8462, 0.8056, 0.6674], ["O", 0.5981, 0.1321, 0.5597], ["O", 0.098, 0.5415, 0.9132], ["O", 0.9755, 0.9347, 0.562], ["Si", 0.4073, 0.9707, 0.6079], ["N", 0.8491, 0.7417, 0.9161], ["O", 0.1508, 0.2511, 0.6371], ["Si", 0.8178, 0.7647, 0.6244], ["O", 0.8999, 0.1144, 0.5342], ["O", 0.075, 0.8466, 0.7911], ["Si", 0.1045, 0.3356, 0.8393], ["O", 0.6821, 0.1158, 0.9323], ["Si", 0.068, 0.9717, 0.5914], ["Si", 0.6476, 0.1698, 0.6007], ["O", 0.1546, 0.545, 0.7809], ["N", 0.4442, 0.9864, 0.5096], ["Si", 0.5805, 0.6575, 0.852], ["Si", 0.4773, 0.9039, 0.9039], ["N", 0.0441, 0.0839, 0.6169], ["N", 0.3502, 0.4586, 0.8149], ["O", 0.3405, 0.2532, 0.8439], ["Si", 0.527, 0.5752, 0.7271], ["O", 0.6964, 0.0822, 0.7642], ["Si", 0.6061, 0.6937, 0.5126], ["O", 0.7826, 0.6435, 0.6201], ["O", 0.0163, 0.4258, 0.8519], ["Si", 0.3261, 0.4628, 0.5121], ["Si", 0.4801, 0.1862, 0.776], ["O", 0.0972, 0.1007, 0.889], ["Si", 0.8323, 0.8312, 0.7128], ["O", 0.6975, 0.0572, 0.6157], ["O", 0.2429, 0.4359, 0.9437], ["O", 0.004, 0.6083, 0.6452], ["O", 0.4117, 0.4643, 0.8911], ["Si", 0.5274, 0.5316, 0.5632], ["Si", 0.913, 0.4752, 0.8334], ["N", 0.4961, 0.1773, 0.8897], ["Si", 0.2319, 0.8627, 0.8958], ["O", 0.5553, 0.4557, 0.7443], ["N", 0.1721, 0.6524, 0.9857], ["O", 0.6885, 0.7187, 0.8381], ["Si", 0.5035, 0.6747, 0.9358], ["Si", 0.3479, 0.246, 0.7181], ["O", 0.5024, 0.8016, 0.9288], ["O", 0.8644, 0.1612, 0.7365], ["Si", 0.42, 0.7296, 0.7932], ["Si", 0.7744, 0.1864, 0.7681], ["O", 0.5731, 0.6372, 0.8987], ["Si", 0.8909, 0.3322, 0.6329], ["O", 0.2102, 0.5901, 0.8538], ["Si", 0.9037, 0.3135, 0.9306], ["O", 0.6328, 0.3392, 0.6874], ["Si", 0.91, 0.4233, 0.516], ["O", 0.442, 0.0683, 0.7677], ["Si", 0.5878, 0.1877, 0.517], ["O", 0.1579, 0.0473, 0.8159], ["O", 0.0606, 0.6248, 0.4844], ["O", 0.0933, 0.0583, 0.4922], ["O", 0.5324, 0.9278, 0.8609], ["Si", 0.394, 0.0949, 0.533], ["N", 0.4082, 0.8698, 0.7924], ["O", 0.602, 0.6213, 0.4747], ["N", 0.2099, 0.7395, 0.9145], ["O", 0.939, 0.8573, 0.7368], ["N", 0.1703, 0.0685, 0.684], ["O", 0.9294, 0.7616, 0.6009], ["N", 0.9571, 0.277, 0.5936], ["O", 0.1369, 0.1216, 0.965], ["O", 0.7286, 0.2612, 0.5879], ["O", 0.483, 0.7252, 0.8345], ["O", 0.4923, 0.4002, 0.6341], ["O", 0.0346, 0.6975, 0.8722], ["O", 0.5585, 0.664, 0.9779], ["Si", 0.7173, 0.8549, 0.5519], ["N", 0.8277, 0.5474, 0.6873], ["Si", 0.1023, 0.5703, 0.5275], ["O", 0.2754, 0.1209, 0.5183], ["O", 0.6012, 0.6328, 0.5536], ["O", 0.5513, 0.5432, 0.8346], ["Si", 0.8081, 0.4281, 0.7783], ["O", 0.3392, 0.7966, 0.9808], ["O", 0.9271, 0.2962, 0.5109], ["O", 0.615, 0.4385, 0.5726], ["O", 0.033, 0.3498, 0.937], ["Si", 0.1563, 0.0884, 0.5307], ["O", 0.5243, 0.9547, 0.6286], ["O", 0.0228, 0.4672, 0.5311], ["O", 0.3636, 0.1279, 0.6992], ["O", 0.664, 0.2865, 0.5116], ["N", 0.2318, 0.5588, 0.5141], ["Si", 0.1492, 0.2078, 0.6825], ["Si", 0.7568, 0.5353, 0.6439], ["O", 0.3743, 0.0544, 0.8399], ["O", 0.5966, 0.9131, 0.5603], ["O", 0.3085, 0.6708, 0.797], ["Si", 0.897, 0.8548, 0.9362], ["Si", 0.062, 0.0176, 0.6595], ["O", 0.4596, 0.5614, 0.6863], ["O", 0.0794, 0.9061, 0.6339], ["O", 0.749, 0.9263, 0.7164], ["N", 0.8943, 0.1831, 0.9496], ["O", 0.8766, 0.5766, 0.8595], ["N", 0.4518, 0.5014, 0.5247], ["O", 0.5617, 0.235, 0.7443], ["Si", 0.7558, 0.8195, 0.8218], ["O", 0.155, 0.8778, 0.8589], ["O", 0.5234, 0.1858, 0.9689]]}, "definitions": "The barrier for holes is the channel's valence edge less the insulator's, and that for electrons is the insulator's conduction edge less the channel's. By our own rule, the glass's valence edge passes over one filled level for every 20 anions, which in oxides usually puts it 0.2 to 0.7 eV under the highest, and with nitrogen can put it further. Its conduction edge passes over up to as many empty levels that are spread over fewer than ten atoms.", "notes_on_the_results": {"caveats": ["The channel has next to no gap in this calculation, and any that the real one has would lower the barrier for electrons."]}, "run_times": ["r²SCAN and HSE06 on the channel's crystal in our DFT code (8 atoms): 296 s on 16 vCPUs (Intel Xeon).", "melt, quench and vibrations of the glass with PET-MAD, 6 runs (121 atoms): 1,526 to 1,768 s each on 4 vCPUs (Intel Xeon).", "r²SCAN relaxation of the glass in our DFT code, 6 runs (121 atoms): 119 to 493 s each on 16 vCPUs (AMD EPYC, Intel Xeon).", "levels of the glass in our DFT code, once with HSE06 and twice with dielectric-dependent PBE0, 6 runs (121 atoms): 172 to 542 s each on 16 vCPUs (AMD EPYC, Intel Xeon).", "melt and quench of the insulator on the channel with PET-MAD, 10 runs (293 atoms): 607 to 1,391 s each on 16 vCPUs (AMD EPYC, Intel Xeon).", "r²SCAN relaxation of the stack in our DFT code, 10 runs (293 atoms): 270 to 1,238 s each on 16 vCPUs (AMD EPYC, Intel Xeon)."]}